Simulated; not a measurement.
{"step": "Si–Si + H₂ → Si–H + H–Si", "site": "a vacancy of O", "place": "1.2 Å into the amorphous SiO₂ from interface 1, the upper (110) face of Si under SiO₂", "stack": "HfO₂/SiO₂ on Si(110)", "series": ["the step Si–Si + H₂ → Si–H + H–Si, at the O vacancy of amorphous SiO₂ in a stack of HfO₂/SiO₂ on Si(110), by its depth at interface 1, the upper (110) face of Si under SiO₂"], "model": "The clean cell has 290 atoms and is 10.9 × 11.5 Å in the plane. It repeats 15 Å of Si, 5 Å of amorphous SiO₂, 10 Å of amorphous HfO₂ and 5 Å of amorphous SiO₂, with no vacuum. The cell is a periodic stack of 15 Å of Si(110), at its own r²SCAN lattice in the plane, and 10 Å of amorphous HfO₂, of about 8.9 g/cm³, with 5 Å of amorphous SiO₂ between them on each side. The channel's two faces have 20 Si–O and 4 Si–H bonds. The film has just enough oxygen to close every shell. The learned potentials NEP89 and PET-MAD melted the film and cooled it over about 160 ps, with restraints that kept the faces' chosen bonds, the layers and a small dipole, and kept it from crystallising. It was chosen from several such quenches for a clean gap and a weak field in the channel, in r²SCAN. r²SCAN made and undid 24 defects in it, to let it settle, and relaxed its atoms and its period. A real interface has many local structures, and this is only one model.", "method": "Plane-wave PAW DFT in our DFT code, with waves that fade out about a cutoff of 510 eV and end at 561, the one k-point (¼, ¼, ¼) and 0.01 eV of Gaussian smearing. A model of springs sketched routes for this step, with its possible partners and the sides from which they meet. A learned potential followed those, and proposed 4 routes. The meta-GGA r²SCAN took a single point at each one's top, and relaxed the ends of the lowest 3, with all atoms free in a fixed lattice. It ran a climbing-image nudged elastic band of five inner images on 3 of them, and the one with about the lowest top is given, with a preference for the named bonds and for low ends. The screened hybrid HSE06 then relaxed that route's ends and band again. The values in the double range-separated hybrid HISS are single points on HSE06's structures. The values in r²SCAN+rVV10 and the GGA RPBE are single points on r²SCAN's structures. The periodic images of each stage's fitted dipole are removed by this study's own model of layered dielectrics. Every functional's start, top and end were solved with a search for lower electronic states. This is one step at one site of one model, and another mechanism can be lower. The energies have no vibrations, tunnelling or temperature.", "known_errors": "Against 10 measured activation energies of H₂'s reaction with dangling bonds and of the H's loss, with zero-point terms, HSE06 was 0.35 eV off on average (16% of their size). That missed our marks, but beat predicting no change between like cases. The others' mean misses were: HISS 0.36 eV (17%), r²SCAN 0.39 eV (18%). At the Si and Ge of a channel, its barriers counted from H₂ in the gas were on average 0.33 eV too low (21%), and its energies to free an H atom 0.48 eV too high (18%). Some of the measured barriers count from H₂ dissolved in the oxide, which could move that first error by 0.1 eV (6%) either way. Those are all in Si, SiGe, SiC or SiO₂, and no other material's, passivant's or step's energy was checked. In 162 cases drawn at random, a wider search from another seed found a top over 0.1 eV lower in r²SCAN for 11, by up to 1.05 eV (65% of its barrier). In 124 cases, VASP's r²SCAN barrier on the same structures differed by 0.01 eV on average (0.9%). A site alone was relaxed once from the clean stack's structure, with no search for lower forms. ", "conventions": "The reaction energy is the end's less the start's. Each is this route's own local minimum, with the reactants or the products side by side, and their lowest form can lie well under it. Atoms keep their numbers in the clean stack, but for added ones and the site's own H, which follow those, and z runs across the layers. Each near atom is given in one periodic image, so a bond may cross the cell's edge. An IAO charge is an atom's charge in our DFT code's intrinsic atomic orbitals.", "bonds_in_HSE06": {"broken": ["Si85–Si254", "H291–H292"], "formed": ["Si85–H291", "O174–Hf241", "Si254–H292"]}, "barrier_eV": {"HSE06": 1.33, "HISS": 1.45, "r²SCAN": 1.33, "r²SCAN+rVV10": 1.33, "RPBE": 1.32}, "reverse_barrier_eV": {"HSE06": 2.63, "HISS": 2.95, "r²SCAN": 2.58, "r²SCAN+rVV10": 2.54, "RPBE": 2.25}, "reaction_energy_eV": {"HSE06": -1.3, "HISS": -1.5, "r²SCAN": -1.24, "r²SCAN+rVV10": -1.21, "RPBE": -0.93}, "eV over the neutral site alone and H₂ in the gas": {"start": {"HSE06": 0.56, "HISS": 0.5, "r²SCAN": 0.48, "r²SCAN+rVV10": 0.38, "RPBE": 0.78}, "top": {"HSE06": 1.89, "HISS": 1.95, "r²SCAN": 1.81, "r²SCAN+rVV10": 1.72, "RPBE": 2.1}, "end": {"HSE06": -0.74, "HISS": -1.0, "r²SCAN": -0.76, "r²SCAN+rVV10": -0.83, "RPBE": -0.15}}, "agreement_of_the_functionals": {"spread_of_the_barrier": "0.13 eV, or 10% of HSE06's barrier", "all_give_the_reaction_energy_one_sign": true}, "paths": {"HSE06": {"distance_along_it_angstrom": [0.0, 0.88, 1.14, 2.73, 4.36, 5.73, 7.21], "uncorrected_energy_eV": [0.0, 0.02, 0.02, 0.24, 1.33, -1.2, -1.3], "lengths_angstrom": {"Si85–Si254": [2.51, 2.52, 2.52, 2.54, 2.97, 3.68, 3.78], "Si85–H291": [2.97, 3.33, 3.25, 2.76, 1.71, 1.48, 1.48], "O174–Hf241": [3.0, 3.0, 2.99, 3.01, 2.88, 2.63, 2.34], "Si254–H292": [2.49, 2.34, 2.38, 2.51, 2.13, 1.44, 1.44], "H291–H292": [0.74, 0.74, 0.74, 0.75, 0.89, 1.73, 1.79]}}, "r²SCAN": {"distance_along_it_angstrom": [0.0, 1.03, 2.15, 3.48, 4.58, 6.04, 7.42], "uncorrected_energy_eV": [0.0, 0.02, 0.11, 0.48, 1.34, -1.16, -1.24], "lengths_angstrom": {"Si85–Si254": [2.51, 2.52, 2.52, 2.57, 2.96, 3.73, 3.78], "Si85–H291": [2.98, 3.41, 2.97, 2.41, 1.71, 1.48, 1.48], "O174–Hf241": [2.95, 2.94, 2.95, 2.9, 2.78, 2.48, 2.32], "Si254–H292": [2.52, 2.41, 2.46, 2.52, 2.13, 1.43, 1.44], "H291–H292": [0.74, 0.74, 0.75, 0.74, 0.9, 1.73, 1.81]}}}, "hydrogen's_vibrations_in_r²SCAN": {"moving_atoms_with_all_others_held": ["H291", "H292"], "harmonic_modes_per_cm": {"start": [221, 352, 398, 447, 786, 4417], "top": ["970i", 290, 899, 956, 1576, 2235], "end": [594, 690, 792, 857, 2198, 2446], "H₂ in the gas": [4437]}, "zero_point_energy_to_add_eV": {"barrier": {"H": -0.041, "D": -0.029}, "top_over_H₂_in_the_gas": {"H": 0.09, "D": 0.07}, "reverse_barrier": {"H": -0.1, "D": -0.071}, "reaction_energy": {"H": 0.059, "D": 0.042}}}, "rates": {"about": "Estimates as (kT/h) exp(−barrier/kT), with any zero-point term above, and with no entropy or tunnelling. They are for atoms that already lie as at that end, so the supply of a reactant isn't in them. A barrier under 0.15 eV has none, nor has a path with no top between its ends, or an end that is held or that lies over a dip. The isotope ratio is from the harmonic partition functions of the modes above. An error of 0.1 eV is a factor of 18 at 125 °C, and of 6 at 400 °C.", "forward at 125 °C": {"log10_per_second": {"HSE06": -3.4, "HISS": -4.9, "r²SCAN": -3.4, "r²SCAN+rVV10": -3.4, "RPBE": -3.3}, "spread_in_decades": 1.6, "rate_over_that_with_D_for_every_moving_H": 2.3}, "forward at 400 °C": {"log10_per_second": {"HSE06": 3.5, "HISS": 2.6, "r²SCAN": 3.5, "r²SCAN+rVV10": 3.5, "RPBE": 3.6}, "spread_in_decades": 1.0, "rate_over_that_with_D_for_every_moving_H": 2.1}, "reverse at 125 °C": {"log10_per_second": {"HSE06": -19.1, "HISS": -23.2, "r²SCAN": -18.5, "r²SCAN+rVV10": -18.0, "RPBE": -14.3}, "spread_in_decades": 8.9, "rate_over_that_with_D_for_every_moving_H": 2.4}, "reverse at 400 °C": {"log10_per_second": {"HSE06": -5.8, "HISS": -8.2, "r²SCAN": -5.4, "r²SCAN+rVV10": -5.1, "RPBE": -2.9}, "spread_in_decades": 5.3, "rate_over_that_with_D_for_every_moving_H": 1.8}}, "electrons_in_HSE06": {"gap of Si, eV": 1.13, "start": {"iao_charges": {"H291": 0.04, "H292": -0.02, "Si254": 1.42, "Si85": -0.07}}, "top": {"iao_charges": {"H291": 0.01, "H292": 0.1, "Si254": 1.15, "Si85": 0.24}, "localised orbitals over the valence edge of Si": [{"eV": -0.46, "spin": "both", "filling": 1.0, "largest_shares": {"Si254": 0.13, "Si77": 0.09, "H292": 0.05, "Si85": 0.05}}]}, "end": {"iao_charges": {"H291": -0.07, "H292": -0.15, "Si254": 1.55, "Si85": 0.04}}}, "ends_in_HSE06": {"start": [{"atom": "H291", "bonds_angstrom": {"H292": 0.742}}, {"atom": "H292", "bonds_angstrom": {"H291": 0.742}}, {"atom": "Si254", "bonds_angstrom": {"O164": 1.634, "O196": 1.638, "O217": 1.645, "Si85": 2.514}, "bond_angles_degrees": [102.1, 103.3, 103.6, 104.0, 112.1, 128.7]}, {"atom": "Si85", "bonds_angstrom": {"Si92": 2.341, "Si93": 2.433, "Si254": 2.514, "Si77": 2.618}, "bond_angles_degrees": [94.1, 99.1, 103.5, 103.9, 116.4, 140.0]}], "end": [{"atom": "H291", "bonds_angstrom": {"Si85": 1.478}}, {"atom": "H292", "bonds_angstrom": {"Si254": 1.439}}, {"atom": "Si254", "bonds_angstrom": {"H292": 1.439, "O164": 1.613, "O196": 1.614, "O217": 1.618}, "bond_angles_degrees": [103.4, 106.5, 108.5, 109.1, 112.1, 117.4]}, {"atom": "Si85", "bonds_angstrom": {"H291": 1.478, "Si92": 2.358, "Si77": 2.374, "Si93": 2.407}, "bond_angles_degrees": [95.2, 102.3, 106.6, 115.5, 115.5, 120.4]}]}, "near_atoms_in_HSE06_angstrom": {"start": {"H292": [1.02, -0.7, 1.39], "H291": [0.85, -0.95, 0.71], "Si85": [-1.27, 0.26, -0.99], "Si254": [-1.12, 0.57, 1.5], "O99": [2.74, -1.04, -0.29], "O196": [0.01, 1.38, 2.37], "O189": [-0.33, -3.19, 2.04], "O164": [-1.3, -0.84, 2.31], "O98": [2.86, 1.65, -0.06], "Si93": [-2.52, -1.82, -1.23], "Si77": [0.26, 0.31, -3.11], "Si136": [3.52, 0.22, 0.45], "Si92": [-2.4, 2.23, -1.54], "O217": [-2.49, 1.4, 1.86], "Si228": [-0.38, -1.94, 3.04], "O100": [0.31, -3.13, -0.53], "Si87": [3.19, -1.44, -1.84], "O163": [3.44, 0.05, 2.03], "Si175": [0.5, -3.87, 0.87], "H104": [-3.43, 2.53, -0.51], "O286": [1.09, -1.5, 3.59], "O102": [0.11, 3.79, -0.2], "Si230": [0.31, 1.62, 3.97], "O167": [1.99, -4.02, 1.43], "Hf275": [2.86, -0.09, 3.92], "O247": [-0.84, 4.37, 2.22], "O174": [1.89, 1.64, 4.12], "Si206": [-3.11, 1.92, 3.24], "O126": [-0.33, 0.49, 4.93], "O243": [-2.75, 1.21, 4.65], "Hf241": [3.76, 2.91, 6.09]}, "top, those over 0.1 Å from the start": {"H292": [0.0, 0.0, 0.0], "H291": [0.43, -0.31, -0.72], "Si85": [-1.14, 0.13, -1.25], "Si254": [-1.17, 0.6, 1.68], "O99": [2.56, -1.02, -0.28], "O196": [-0.01, 1.41, 2.55], "O189": [-0.23, -2.56, 1.59], "O164": [-1.43, -0.69, 2.68], "O98": [2.75, 1.65, -0.11], "Si93": [-2.39, -1.94, -1.23], "Si77": [0.25, 0.27, -3.38], "Si136": [3.39, 0.22, 0.45], "Si92": [-2.25, 2.2, -1.5], "O217": [-2.52, 1.5, 1.94], "Si228": [-0.36, -1.83, 3.01], "O100": [0.5, -3.53, -0.7], "O163": [3.31, 0.09, 2.03], "H104": [-3.24, 2.37, -0.4], "O102": [0.11, 4.08, -0.17], "Si230": [0.31, 1.64, 4.13], "O167": [1.94, -3.97, 1.57], "O247": [-0.83, 4.24, 2.32], "O174": [1.9, 1.68, 4.27], "Si206": [-3.13, 1.96, 3.33], "O126": [-0.31, 0.5, 5.09]}, "end, those over 0.1 Å from the start": {"H292": [-0.39, 0.91, 0.61], "H291": [0.03, -0.23, -0.7], "Si85": [-1.09, -0.08, -1.65], "Si254": [-0.82, 0.91, 1.99], "O99": [2.54, -1.07, -0.25], "O196": [0.37, 1.6, 2.84], "O189": [-0.25, -2.59, 1.64], "O164": [-1.16, -0.52, 2.66], "O98": [2.7, 1.63, -0.13], "Si93": [-2.48, -2.03, -1.4], "Si77": [0.29, 0.17, -3.57], "Si136": [3.33, 0.21, 0.46], "Si92": [-2.22, 1.99, -1.58], "O217": [-2.21, 1.73, 2.11], "Si228": [-0.26, -1.79, 3.02], "O100": [0.4, -3.53, -0.71], "Si87": [3.06, -1.49, -1.79], "O163": [3.24, 0.16, 2.05], "H104": [-3.18, 2.06, -0.44], "O286": [1.18, -1.42, 3.65], "O102": [0.01, 4.02, -0.13], "Si230": [0.52, 1.88, 4.43], "O167": [1.9, -3.98, 1.51], "Hf275": [2.89, 0.0, 3.99], "O247": [-0.8, 4.26, 2.4], "O174": [2.11, 1.91, 4.64], "Si206": [-3.0, 2.06, 3.44], "O126": [-0.17, 0.68, 5.24], "O243": [-2.65, 1.26, 4.8]}}, "other_routes_in_r²SCAN": ["Its top lies 0.04 eV over the given one's.", "Its top lies 0.01 eV over the given one's."], "run_times": ["r²SCAN relaxation in our DFT code (290 atoms): 198 s on 16 vCPUs (AMD EPYC).", "r²SCAN single point with a search for lower states in our DFT code, 5 runs (289 to 291 atoms): 184 to 1,433 s each on 32 vCPUs (AMD EPYC, Intel Xeon).", "sketches of the reaction's routes from a model of springs: 3 s on 2 vCPUs (AMD EPYC).", "searches for saddles and their ends with a learned potential, and not DFT (291 atoms): 55 s on one shared H100.", "r²SCAN single point in our DFT code, 4 runs (291 atoms): 76 to 128 s each on 16 vCPUs (AMD EPYC, Intel Xeon).", "r²SCAN relaxation of a reaction's end in our DFT code, 7 runs (289 to 291 atoms): 276 to 828 s each on 16 vCPUs (AMD EPYC, Intel Xeon).", "r²SCAN elastic band in our DFT code, 3 runs (291 atoms): 841 to 1,197 s each on 32 vCPUs (AMD EPYC).", "HSE06 relaxation in our DFT code (290 atoms): 464 s on 32 vCPUs (AMD EPYC).", "HSE06 single point with a search for lower states in our DFT code (290 atoms): 86 s on one H200.", "HSE06 relaxation of a reaction's end in our DFT code, 3 runs (289 to 291 atoms): 563 to 1,514 s each on 32 vCPUs (Intel Xeon).", "HSE06 elastic band in our DFT code (291 atoms): 6,810 s on 60 vCPUs (Intel Xeon).", "HSE06 single point with a search for lower states in our DFT code, 3 runs (291 atoms): 1,498 to 4,570 s each on 60 vCPUs (Intel Xeon).", "HSE06 single point with a search for lower states in our DFT code (289 atoms): 70 s on one H100.", "HISS single point with a search for lower states in our DFT code, 4 runs (289 to 291 atoms): 1,227 to 2,532 s each on 60 vCPUs (AMD EPYC, Intel Xeon).", "HISS single point with a search for lower states in our DFT code (290 atoms): 100 s on one H200.", "RPBE single point with a search for lower states in our DFT code, 5 runs (289 to 291 atoms): 107 to 603 s each on 32 vCPUs (AMD EPYC, Intel Xeon).", "r²SCAN+rVV10 single point with a search for lower states in our DFT code, 5 runs (289 to 291 atoms): 116 to 296 s each on 32 vCPUs (AMD EPYC, Intel Xeon).", "r²SCAN displacements of hydrogen in our DFT code, 3 runs (291 atoms): 976 to 1,731 s each on 16 vCPUs (Intel Xeon)."]}